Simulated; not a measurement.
{"formula": "Ba3SnCl8", "space_group": "I4/mmm", "property": "orbital make-up of the electronic states", "method": {"name": "r²SCAN+rVV10, with Löwdin's projections of the states", "program": "our DFT code", "known_error": "In our tests on 61 crystals, our DFT code and VASP agreed within 0.05 eV on a centre and 1 point on a share nine times in ten, but another choice of orbitals often changes a share by 10 to 60% of itself, and typically moves a centre by 0.1 eV, or by 0.3 for an early metal's d and 0.7 for a metal's p."}, "notes": ["Our DFT code projects the states on free atoms' orbitals, made orthogonal by Löwdin's method, and our own script averages over energy, so counts and shares are approximate.", "A shell's centre is the mean energy of the middle 80% of its filled states, over all its element's atoms, and its marks are the means around their 10% and 90% points. Its count includes its share of the bonds, so a formally empty shell has one too.", "Energies are from the valence-band top, and states are counted down to −17 eV. A shell may have gaps between its marks, so its centre is a mean and needn't be a level. Weight in a distant band can pull a mark far out, and the centre too.", "The shares of the highest filled and the lowest empty state are means over any states that are degenerate with them. Those within 0.3 eV can differ, since a flatter band nearby can outweigh that state.", "The rest of the states lies in shells that aren't named, such as most elements' outer s, or in no orbital, as between the atoms. Most metals' empty p shells aren't projected on, so their neighbours' counts and shares take in part of that weight.", "The empty d shell of Ba is projected on for the shares, and not for the counts.", "The d shell of Ba is wide enough to take in part of the neighbours' states, so its weight in the filled states can be too high.", "These states are calculated without spin–orbit coupling, which would split Ba 5p and Sn 5p.", "The remaining notes are on the crystal's structure and ground state.", "The gap of a halide in r²SCAN+rVV10 is typically 25 to 35% too narrow, by our tests.", "With spin–orbit coupling a gap in r²SCAN+rVV10 is usually too narrow, so it needn't be nearer the real one than the gap without."], "values": {"filled_shells": {"Ba 5p": {"electrons_per_atom": 6.0, "centre_eV": -10.94, "lower_mark_eV": -11.3, "upper_mark_eV": -10.7}, "Sn 5s": {"electrons_per_atom": 2.0, "centre_eV": -4.25, "lower_mark_eV": -5.7, "upper_mark_eV": -0.2}, "Sn 5p": {"electrons_per_atom": 1.2, "centre_eV": null, "lower_mark_eV": null, "upper_mark_eV": -2.1}, "Cl 3p": {"electrons_per_atom": 5.7, "centre_eV": -1.72, "lower_mark_eV": -2.8, "upper_mark_eV": -0.9}}, "shares_within_0.3_eV_of_the_valence_band_top_percent": {"Cl 3p": 69, "Sn 5s": 28, "Ba 5d": 2, "the rest": 1}, "shares_within_0.3_eV_of_the_conduction_band_bottom_percent": {"Sn 5p": 62, "Ba 5d": 19, "Cl 3p": 7, "the rest": 12}, "shares_of_the_highest_filled_state_percent": {"Cl 3p": 71, "Sn 5s": 28, "the rest": 1}, "shares_of_the_lowest_empty_state_percent": {"Sn 5p": 60, "Ba 5d": 25, "Cl 3p": 4, "the rest": 11}}, "structure": {"cell": {"a": 7.185, "c": 14.352}, "sites": [["Ba", "2a", 0, 0, 0], ["Ba", "4d", 0, 0.5, 0.25], ["Sn", "2b", 0, 0, 0.5], ["Cl", "16m", 0.2426, 0.2426, 0.3784]], "relaxed_in": "r²SCAN+rVV10", "starting_structure": "a calculated one, made by putting other elements into a structure from the Materials Project or the Crystallography Open Database and relaxing it with the learned potential PET-OMat"}, "ground_state": {"method": "r²SCAN+rVV10", "program": "our DFT code", "energy_above_hull_meV_per_atom": 38, "magnetic_order": "none"}, "notes_on_the_results": {"notes": ["Part of Sn 5p lies far down, among the s bands, which pull its lower mark down to −14.2 eV, and can pull its centre too, which comes out at −4.21 eV, so neither is given as a value.", "The highest energy at which Ba 5p holds most of the states is −10.63 eV, and the next band begins 4.95 eV above that."]}, "run_times": {"this_property": ["Our DFT code, r²SCAN+rVV10 single point with density of states, 2 runs (12 atoms, 4×4×4 k-mesh, 9×9×9 k-mesh for the density of states): 17 to 21 s each on 16 vCPUs (Intel Xeon).", "Of these, the runs added for the analysis of the shells (methods run: r²SCAN+rVV10) used 4.5 vCPU-minutes.", "Of these, the runs added for the analysis of the band edges (methods run: r²SCAN+rVV10) used 5.6 vCPU-minutes.", "A calculation may also rest on runs that weren't added for it."]}}